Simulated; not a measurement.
{"formula": "Cu4TiSe4", "space_group": "I-42m", "property": "piezoelectric response", "method": {"name": "r²SCAN, from the Berry phases and stresses of strained cells, the Born charges and the vibrations at Γ, at 0 K", "program": "dft", "known_error": "In our tests of r²SCAN on three crystals like wurtzite, d₃₃ was 2 to 20% from the measured one, and a soft crystal's coefficients, or those whose electrons' and atoms' parts largely cancel, can be much further off."}, "notes": ["The coefficients are the independent ones of one domain, in Voigt's notation, with x along a and y in the plane of a and b. e is for a held strain, and d for a free crystal. Both change sign in the inverted crystal.", "The remaining notes are on the crystal's structure and ground state.", "r²SCAN puts Cu's and Ag's filled d levels too high, so such a compound's gap is typically 0.6 to 1.1 eV too narrow, and can close."], "structure": {"cell": {"a": 5.627, "c": 11.209}, "sites": [["Cu", "4c", 0, 0.5, 0], ["Cu", "4e", 0, 0, 0.2472], ["Ti", "2a", 0, 0, 0], ["Se", "8i", 0.2506, 0.2506, 0.375]], "relaxed_in": "r²SCAN", "starting_structure": "a calculated one, made by putting other elements into a structure from the Materials Project or the Crystallography Open Database and relaxing it with the learned potential PET-OMat"}, "values": {"largest_longitudinal_e_C_per_m2": 0.11, "largest_longitudinal_d_pC_per_N": 1.6, "largest_shear_d_pC_per_N": 4.0, "size_of_hydrostatic_d_pC_per_N": 0.0, "largest_longitudinal_g_mV_m_per_N": 16.9, "largest_thickness_coupling_k2_percent": 0.1, "largest_shear_thickness_coupling_k2_percent": 0.6, "largest_clamped_film_e31f_C_per_m2": 0.14, "largest_harvesting_figure_GPa": 0.21, "e_C_per_m2": {"e14": 0.14, "e36": 0.02}, "d_pC_per_N": {"d14": 4.0, "d36": 0.5}, "elastic_constants_GPa": {"C11": 106, "C12": 47.6, "C13": 53.6, "C33": 103, "C44": 34.7, "C66": 42.1}}, "ground_state": {"method": "r²SCAN", "program": "dft", "energy_above_hull_meV_per_atom": 0, "magnetic_order": "none"}, "notes_on_the_results": {"notes": ["The longitudinal e is largest in size along (x, y, z) = (0.58, 0.58, 0.58), at +0.11 C/m². Of that, +0.03 comes from the electrons with the atoms held, and +0.08 from the atoms' shifts, to which the vibration at 180 cm⁻¹ (59% Se and 41% Cu, by kinetic energy) gives +0.07.", "A plate's most nearly longitudinal thickness vibration has a coupling k² of up to 0.1%, with the plate's normal along (x, y, z) = (0.58, 0.58, 0.58). Along it, the static permittivity with the cell held is 10.7, and the stiffness against stretching is 119 GPa. A shear thickness vibration's k² is up to 0.6%, with the normal along the lattice's [110]. Its motion is along (x, y, z) = (0.00, 0.00, 1.00), with an e of 0.14 C/m² in size and a stiffness at zero field of 34.7 GPa. The static permittivity along that normal is 10.7.", "In a film that its substrate holds in the plane, the transverse coefficient e₃₁,f, which is the charge on its faces for a stretch in the plane, is up to 0.14 C/m² in size, with the film's normal along (x, y, z) = (0.56, 0.56, 0.60). With that normal, e₃₁,f is −0.14 C/m² for a stretch along (x, y, z) = (−0.43, −0.43, 0.80), against −0.06 for one across that. Of the −0.14, −0.04 comes from the electrons with the atoms held, and −0.10 from the atoms' shifts, to which the vibration at 184 cm⁻¹ (52% Se and 47% Cu, by kinetic energy) gives −0.09. The harvesting figure e₃₁,f²/ε is up to 0.21 GPa, with the normal along (x, y, z) = (0.56, 0.56, 0.60), where the film's relative permittivity is 10.7.", "In size, the largest longitudinal d is 1.6 pC/N, along (x, y, z) = (0.58, 0.58, 0.58). The largest voltage coefficient g of a plate with electrodes on its faces, which is d over the free crystal's permittivity, both along its normal, is 16.9 mV m/N, along (x, y, z) = (0.58, 0.58, 0.58). The largest shear coefficient of any cut is 4.0 pC/N in size, with the field along a, and the shear in the plane normal to the field. The crystal isn't polar, so an equal pressure on all sides gives no polarisation."]}, "run_times": {"this_property": ["r²SCAN DFPT Γ-point phonons, permittivity and Born charges with their ground state (9 atoms, 75 k-points, further k-points of its own for the field's response): 25 s on 16 vCPUs (Intel Xeon).", "r²SCAN single point with Berry-phase polarisation, 5 runs (9 atoms, 6×6×6 k-mesh): 20 to 64 s each on 4 vCPUs (Intel Xeon), summing to 3.5 min.", "Together these used 21 vCPU-minutes."]}}